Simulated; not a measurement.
{"formula": "C12H12AgN3O5", "space_group": "P-1", "property": "band gap under pressure", "method": {"name": "r²SCAN+rVV10, from cells of slightly less and more volume with the shape and atoms relaxed, at 0 K", "program": "dft", "known_error": "In our tests of r²SCAN on nine mostly stiff crystals without moments, the gap's dE/d ln V was on average 1.0 eV from the measured one and its dE/dP 7 meV per GPa, though a soft crystal's error per GPa can be many times that."}, "notes": ["Its molecules, chains or layers are only weakly bound to one another, so the modulus, and any slope per GPa, is rough.", "The remaining notes are on the crystal's structure and ground state.", "r²SCAN+rVV10 puts Cu's and Ag's filled d levels too high, so such a compound's gap is typically 0.6 to 1.1 eV too narrow, and can close."], "caution": "Some of these results are doubtful; see the notes after them.", "structure": {"cell": {"a": 6.6, "b": 8.519, "c": 11.607, "alpha": 74.53, "beta": 87.52, "gamma": 74.9}, "sites": [["Ag", "2i", 0.2003, 0.0258, 0.3654], ["C", "2i", -0.0135, -0.0091, 0.1218], ["C", "2i", 0.0488, 0.633, 0.531], ["C", "2i", 0.0771, 0.4585, 0.3954], ["C", "2i", 0.1252, 0.5921, 0.4271], ["C", "2i", 0.1513, 0.4188, 0.2836], ["C", "2i", 0.1906, 0.936, 0.9522], ["C", "2i", 0.1789, 0.9266, 0.0744], ["C", "2i", 0.2077, 0.3158, 0.1255], ["C", "2i", 0.3066, 0.4645, 0.106], ["C", "2i", 0.3127, 0.3292, 0.7995], ["C", "2i", 0.3672, 0.8478, 0.1513], ["C", "2i", 0.394, 0.243, 0.6999], ["O", "2i", 0.179, 0.9843, 0.574], ["O", "2i", 0.2441, 0.5292, 0.2096], ["O", "2i", 0.3748, 0.8251, 0.7289], ["O", "2i", 0.4724, 0.8084, 0.5503], ["O", "2i", 0.4712, 0.2474, 0.8952], ["N", "2i", 0.1266, 0.2957, 0.2467], ["N", "2i", 0.3456, 0.8702, 0.6189], ["N", "2i", 0.3934, 0.8588, 0.2574], ["H", "2i", -0.0273, -0.0161, 0.2164], ["H", "2i", 0.0861, 0.7367, 0.5552], ["H", "2i", 0.0782, 0.339, 0.0621], ["H", "2i", 0.2218, 0.6642, 0.3703], ["H", "2i", 0.2482, 0.5674, 0.0267], ["H", "2i", 0.1634, 0.3084, 0.835], ["H", "2i", 0.3382, 0.887, 0.914], ["H", "2i", 0.3051, 0.4638, 0.7745], ["H", "2i", 0.3005, 0.1607, 0.686], ["H", "2i", 0.3218, 0.2006, 0.1192], ["H", "2i", 0.4018, 0.3325, 0.6139], ["H", "2i", 0.4772, 0.4257, 0.1076]], "relaxed_in": "r²SCAN+rVV10", "starting_structure": "a measured one from the Crystallography Open Database"}, "values": {"gap_slope_with_pressure_meV_per_GPa": 1.0, "gap_slope_with_log_volume_eV": -0.02, "least_direct_gap_slope_with_log_volume_eV": -0.19, "hydrostatic_bulk_modulus_GPa": 16.9}, "ground_state": {"method": "r²SCAN+rVV10", "program": "dft", "energy_above_hull_meV_per_atom": 376, "band_gap_eV": 2.23, "magnetic_order": "none"}, "notes_on_the_results": {"notes": ["With 2% less and more volume (steps of 0.02 in ln V), and the shape and atoms relaxed, the pressure changes by +0.37 and −0.31 GPa, which is a bulk modulus of 16.9 GPa. Each 1% of volume changes a by 0.42%, b by 0.50% and c by 0.17%, and the angles too.", "The r²SCAN+rVV10 gap changes by −1 meV when squeezed and by −1 meV when stretched, so dE/d ln V is −0.02 eV and dE/dP is 1.0 meV per GPa. The two sides differ, so that slope is rough.", "The least direct gap changes by +3 meV when squeezed and by −5 meV when stretched, so its dE/d ln V is −0.19 eV and its dE/dP is 11.6 meV per GPa.", "A slope of under 1 eV in the volume is within the method's error, so even its sign is unsure.", "The remaining notes are on the crystal's structure and ground state.", "The crystal's relaxation moved far from the starting structure.", "Its volume ends 6% smaller and its cell's a ends 7% shorter than in the measured structure from which it began. The calculation leaves out thermal and zero-point expansion."]}, "run_times": {"this_property": ["r²SCAN+rVV10 relaxation in a fixed cell, 11 runs (66 atoms, 72 k-points): from 48 s (1 step) to 4.9 min (9 steps) on 16 vCPUs, summing to 27 min.", "r²SCAN+rVV10 single point with band energies, 3 runs (66 atoms, 18 k-points): from 26 s to 61 s (both of those: bands at 38 k-points) on 16 vCPUs (Intel Xeon), summing to 2.0 min.", "Together these used 7.8 vCPU-hours."]}}